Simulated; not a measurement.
{"material": "amorphous SiO₂/largely crystalline HfO₂ with an oxide layer of 75% Ag and 25% C", "family": "dipole layers between amorphous silica and largely crystalline hafnia", "design": {"dopant": "C", "codopant": "Ag", "share": 75}, "added_cations_1e14_per_cm2": {"Ag": 5.44, "C": 1.81}, "method": "Learned potentials made this structure. NEP89 quenched the two films, and PET-MAD relaxed them, and then, with every mass set to 25 u, melted the middle of the stack at 5000 K, held it at 3200 K for 4.5 ps, cooled it to 1400 K in 9 ps and then to 100 K, and relaxed it. r²SCAN at 500 eV (PAW, Γ point, dipole correction) then relaxed it for up to 12 steps, towards 0.12 eV/Å. Atoms tagged 0 stayed where the potentials put them, and those tagged 2 moved as one body. The undoped stacks' and crystalline oxides' values were calculated beforehand in the DFT code, with the same PAW files. A threshold shift is the vacuum step of a blank, which is the same stack with a layer of HfO₂, less this stack's. In trials with C alone, no chain of bonds joined the silica to the hafnia in 12 of 16 cells. The shift of such a cell is that of two separate faces with the oxide between them, and not of a bonded gate stack. About half of the carbon was free CO₂.", "check_against_measurements": "This method missed its check: for six elements, differences between mean shifts were 0.32 V off, where 0.25 was allowed and predicting no change gives 0.44. That supports a large change's direction, and not its size. The other quantities are unchecked. No measured shift was compared for Ag. No measured shift was compared for C.", "limits": "There is no silicon channel, gate metal or fixed charge, and the layer was put at the interface by hand. The potentials have no explicit long-range electrostatics. PET-MAD's energies favour large dipoles more than r²SCAN's do, so it probably exaggerates differences between layers. The slab's free faces can set its gap. The melt's height is fixed by an assumed volume for each oxide, which the added thickness mostly repeats.", "note": "This is one small glass. Its step scatters from glass to glass by 0.6 to 1.2 V, depending on the layer, so only the mean of many is a prediction. A state's shares are as the DFT code divides it among the atoms, and another division would give other shares.", "zero_of_the_shifts": "The blank only adds HfO₂ to HfO₂, which should shift nothing, yet its vacuum step lies 0.26 ± 0.05 V from that of the stack with no layer, for an unknown cause. So the zero of these shifts is unsure by about that much, and those from the blank were mostly more negative than the measured ones.", "threshold_shift_of_all_cells_V": {"mean": -0.906, "standard_error": 0.093, "cells": 125, "mean_from_the_stack_with_no_layer": -0.631}, "r2SCAN": {"vacuum_step_hafnia_less_silica_eV": -2.25, "slab_gap_eV": 2.03, "highest_filled_state_shares": {"O": 0.57, "Si": 0.03, "Hf": 0.0, "Ag": 0.4, "C": 0.0}, "lowest_empty_state_shares": {"O": 0.38, "Si": 0.02, "Hf": 0.02, "Ag": 0.56, "C": 0.02}, "threshold_shift_V": 0.701, "largest_force_left_eV_per_angstrom": 0.116, "dopants": {"Ag": {"effective_coordination_number": 2.44, "oxygen_bond_angstrom": 2.219, "share_of_its_oxygens_on_Si": 0.71, "share_of_its_oxygens_on_Hf": 0.29}, "C": {"effective_coordination_number": 2.0, "oxygen_bond_angstrom": 1.162, "share_of_its_oxygens_on_Si": 0.0, "share_of_its_oxygens_on_Hf": 0.0}}, "Si_O_Si_bridges": 42, "oxygens_on_one_Si": 12, "O_O_bonds": 0}, "structure_from_the_learned_potentials": {"cell_angstrom": [10.5, 10.5, 29.0], "elements": "O O Si O O O O O O O Si O O O Si Si O O Si Si O O Si Si O O Si O Si Si O Si Si Si Si Si O Si Si O Si O Si O O O O O Si O O O O O O Si O O O O O O O Si O O Si O O O O O Hf O O Hf O O O O O Hf Hf Hf O Hf O O O O Hf O O O Hf O O Hf Hf O O O O O O O Hf O O O Hf Hf Hf O O O O O O O O Hf O O O Hf Hf Hf O Hf O Hf O O Hf O O O O Hf Hf Hf O O Ag Ag O O O Ag O O Ag C O Ag C O Ag", "tags": "010111010010110100001001011111000111000000000101000011110111110111111000211212212211112222212211112211211212211121122121221121121222211211221221111111111111111", "positions_angstrom": [[8.918, 8.432, 8.437], [1.881, 8.151, 11.977], [9.775, 1.052, 7.204], [8.682, 10.117, 10.579], [1.627, 1.904, 16.511], [3.291, 9.426, 9.961], [4.837, 8.443, 8.035], [9.907, 3.288, 13.962], [6.283, 1.078, 8.651], [0.777, 1.049, 6.616], [6.605, 3.789, 16.346], [5.702, 6.305, 5.607], [2.244, 2.843, 12.011], [5.104, 6.515, 10.089], [7.134, 6.383, 6.479], [1.694, 5.637, 14.074], [3.78, 4.45, 5.352], [2.109, 9.531, 5.492], [1.842, 8.138, 6.333], [5.511, 2.351, 8.006], [6.026, 4.731, 15.127], [2.535, 3.349, 7.306], [4.111, 5.93, 6.003], [8.26, 3.84, 10.54], [6.579, 3.515, 7.783], [5.836, 9.236, 12.306], [1.552, 1.664, 11.136], [4.468, 4.326, 11.536], [6.678, 5.827, 14.105], [9.479, 8.791, 9.939], [4.159, 5.885, 7.627], [8.142, 3.76, 7.505], [2.794, 3.078, 8.875], [5.408, 1.743, 18.105], [2.864, 4.261, 11.521], [9.514, 4.606, 13.178], [8.94, 2.442, 6.904], [2.239, 0.499, 6.19], [9.228, 8.556, 6.847], [8.087, 7.658, 6.077], [5.133, 6.892, 8.47], [8.111, 5.044, 6.48], [3.501, 2.99, 6.041], [4.367, 2.756, 9.074], [4.866, 2.257, 6.531], [10.451, 1.61, 11.271], [2.849, 6.98, 5.684], [6.912, 4.645, 10.861], [3.508, 9.333, 8.365], [3.264, 0.193, 7.471], [6.653, 6.576, 8.022], [2.259, 8.384, 7.902], [9.209, 7.544, 10.898], [2.387, 5.417, 12.569], [0.108, 5.744, 13.598], [1.92, 9.315, 10.907], [0.204, 7.961, 6.39], [2.433, 4.372, 9.916], [8.102, 2.218, 10.652], [5.834, 6.16, 12.731], [0.575, 9.239, 9.956], [2.062, 4.326, 14.949], [8.663, 4.085, 9.016], [9.256, 1.12, 10.292], [2.06, 0.246, 11.697], [9.431, 4.384, 11.555], [5.586, 5.453, 11.26], [1.943, 1.878, 9.56], [1.958, 6.911, 15.036], [9.102, 10.183, 6.595], [2.8, 1.732, 5.259], [9.939, 0.973, 8.824], [10.333, 8.05, 23.314], [5.188, 8.62, 18.556], [1.551, 5.363, 20.144], [6.832, 2.802, 23.317], [3.221, 3.788, 18.636], [1.586, 4.095, 23.689], [3.333, 1.326, 21.927], [5.647, 2.681, 19.428], [10.331, 9.301, 21.731], [3.333, 2.8, 23.315], [6.72, 9.689, 19.462], [10.025, 1.309, 19.476], [8.502, 0.196, 20.164], [9.875, 2.527, 15.787], [8.583, 1.656, 23.741], [3.333, 6.577, 21.929], [6.834, 6.576, 21.929], [8.581, 9.345, 23.689], [8.583, 5.464, 22.216], [8.647, 5.484, 20.072], [10.334, 6.579, 21.925], [1.582, 1.654, 23.739], [3.452, 9.537, 19.119], [0.253, 4.121, 17.315], [6.916, 7.242, 14.882], [2.168, 3.77, 16.83], [3.333, 8.05, 23.316], [5.082, 1.654, 23.74], [0.054, 9.733, 18.671], [1.927, 0.427, 20.045], [10.332, 1.328, 21.928], [7.21, 10.459, 15.071], [5.434, 2.689, 16.754], [5.083, 6.904, 23.741], [6.946, 4.245, 19.588], [6.832, 9.3, 21.732], [10.332, 4.051, 21.734], [2.812, 5.841, 17.351], [9.895, 8.181, 19.629], [0.673, 0.026, 16.742], [6.834, 8.049, 23.316], [0.133, 6.832, 18.364], [10.209, 0.704, 15.14], [5.078, 4.095, 23.69], [8.579, 4.096, 23.691], [4.977, 0.008, 20.219], [6.833, 1.327, 21.929], [8.063, 8.214, 19.138], [8.585, 6.904, 23.741], [5.083, 0.214, 22.216], [0.188, 8.635, 16.075], [2.624, 7.709, 19.166], [3.332, 4.051, 21.731], [2.977, 2.236, 19.887], [10.325, 4.529, 19.334], [1.581, 0.215, 22.214], [5.202, 5.429, 20.052], [5.082, 5.465, 22.217], [5.082, 9.344, 23.689], [8.581, 0.216, 22.216], [6.832, 4.049, 21.733], [3.847, 1.179, 18.318], [3.33, 5.792, 19.308], [1.581, 9.345, 23.687], [9.812, 1.356, 17.564], [8.849, 3.029, 19.464], [3.333, 9.299, 21.732], [10.333, 2.8, 23.317], [1.649, 7.505, 17.058], [1.582, 5.465, 22.217], [1.581, 6.904, 23.741], [6.868, 4.704, 17.666], [0.677, 6.376, 10.908], [5.984, 7.779, 16.774], [2.439, 9.409, 17.248], [4.377, 8.872, 14.07], [6.137, 1.598, 13.835], [8.78, 7.927, 15.625], [7.96, 3.01, 15.964], [8.096, 5.23, 13.626], [8.649, 7.952, 12.912], [5.087, 9.041, 13.184], [1.026, 2.762, 19.668], [5.92, 0.016, 10.374], [6.687, 0.8, 14.466], [6.514, 0.579, 18.035], [0.789, 8.776, 13.792]]}, "structure_after_r2SCAN": {"cell_angstrom": [10.5, 10.5, 29.0], "elements": "O O Si O O O O O O O Si O O O Si Si O O Si Si O O Si Si O O Si O Si Si O Si Si Si Si Si O Si Si O Si O Si O O O O O Si O O O O O O Si O O O O O O O Si O O Si O O O O O Hf O O Hf O O O O O Hf Hf Hf O Hf O O O O Hf O O O Hf O O Hf Hf O O O O O O O Hf O O O Hf Hf Hf O O O O O O O O Hf O O O Hf Hf Hf O Hf O Hf O O Hf O O O O Hf Hf Hf O O Ag Ag O O O Ag O O Ag C O Ag C O Ag", "tags": "010111010010110100001001011111000111000000000101000011110111110111111000211212212211112222212211112211211212211121122121221121121222211211221221111111111111111", "positions_angstrom": [[8.918, 8.432, 8.437], [1.897, 8.098, 11.904], [9.775, 1.052, 7.204], [8.662, 10.108, 10.577], [1.329, 1.574, 16.072], [3.274, 9.432, 9.95], [4.837, 8.443, 8.035], [9.84, 3.188, 13.819], [6.283, 1.078, 8.651], [0.777, 1.049, 6.616], [6.295, 3.358, 15.93], [5.702, 6.305, 5.607], [2.205, 2.821, 11.977], [5.051, 6.492, 10.063], [7.134, 6.383, 6.479], [1.63, 5.538, 13.902], [3.78, 4.45, 5.352], [2.109, 9.531, 5.492], [1.842, 8.138, 6.333], [5.511, 2.351, 8.006], [5.763, 4.364, 14.75], [2.535, 3.349, 7.306], [4.111, 5.93, 6.003], [8.202, 3.806, 10.505], [6.579, 3.515, 7.783], [5.35, 9.012, 12.085], [1.528, 1.633, 11.108], [4.415, 4.262, 11.494], [6.513, 5.598, 13.989], [9.459, 8.787, 9.942], [4.159, 5.885, 7.627], [8.142, 3.76, 7.505], [2.794, 3.078, 8.875], [5.062, 1.336, 17.671], [2.818, 4.222, 11.452], [9.427, 4.553, 13.122], [8.94, 2.442, 6.904], [2.239, 0.499, 6.19], [9.228, 8.556, 6.847], [8.087, 7.658, 6.077], [5.133, 6.892, 8.47], [8.111, 5.044, 6.48], [3.501, 2.99, 6.041], [4.367, 2.756, 9.074], [4.866, 2.257, 6.531], [10.427, 1.603, 11.25], [2.849, 6.98, 5.684], [6.828, 4.567, 10.776], [3.508, 9.333, 8.365], [3.264, 0.193, 7.471], [6.653, 6.576, 8.022], [2.259, 8.384, 7.902], [9.183, 7.557, 10.928], [2.298, 5.423, 12.403], [0.025, 5.671, 13.539], [1.902, 9.296, 10.876], [0.204, 7.961, 6.39], [2.392, 4.369, 9.864], [8.068, 2.19, 10.634], [5.796, 6.106, 12.615], [0.551, 9.23, 9.939], [1.996, 4.167, 14.673], [8.663, 4.085, 9.016], [9.231, 1.108, 10.278], [2.022, 0.217, 11.682], [9.346, 4.398, 11.507], [5.519, 5.386, 11.174], [1.95, 1.861, 9.545], [1.949, 6.789, 14.85], [9.102, 10.183, 6.595], [2.8, 1.732, 5.259], [9.939, 0.973, 8.824], [9.995, 7.665, 22.919], [4.803, 8.148, 18.414], [1.214, 4.983, 19.763], [6.494, 2.417, 22.921], [2.934, 3.426, 18.282], [1.247, 3.711, 23.293], [2.994, 0.942, 21.532], [5.392, 2.27, 18.974], [9.993, 8.917, 21.335], [2.994, 2.416, 22.919], [6.378, 9.31, 19.082], [9.723, 0.925, 19.119], [8.154, -0.161, 19.767], [9.557, 2.14, 15.44], [8.245, 1.272, 23.346], [2.994, 6.193, 21.534], [6.496, 6.192, 21.533], [8.243, 8.96, 23.293], [8.245, 5.08, 21.821], [8.311, 5.107, 19.688], [9.995, 6.195, 21.53], [1.243, 1.27, 23.344], [3.091, 9.173, 18.829], [-0.053, 3.743, 16.925], [6.616, 6.926, 14.901], [1.884, 3.425, 16.464], [2.995, 7.666, 22.92], [4.744, 1.27, 23.345], [-0.259, 9.331, 18.309], [1.567, 0.058, 19.681], [9.994, 0.943, 21.533], [6.986, 10.196, 14.24], [5.095, 2.287, 16.322], [4.745, 6.52, 23.345], [6.635, 3.85, 19.181], [6.494, 8.916, 21.337], [9.994, 3.667, 21.339], [2.46, 5.484, 17.067], [9.547, 7.791, 19.249], [0.417, -0.314, 16.366], [6.496, 7.665, 22.92], [-0.233, 6.429, 18.013], [9.911, 0.323, 14.757], [4.74, 3.711, 23.294], [8.241, 3.712, 23.295], [4.641, -0.293, 19.833], [6.495, 0.943, 21.534], [7.72, 7.854, 18.734], [8.247, 6.52, 23.346], [4.744, -0.17, 21.82], [-0.076, 8.285, 15.769], [2.228, 7.356, 18.855], [2.994, 3.666, 21.335], [2.652, 1.885, 19.506], [10.001, 4.171, 18.917], [1.243, -0.17, 21.818], [4.89, 5.028, 19.668], [4.744, 5.08, 21.821], [4.744, 8.96, 23.294], [8.243, -0.169, 21.82], [6.494, 3.665, 21.337], [3.494, 0.832, 17.941], [3.004, 5.434, 18.97], [1.242, 8.961, 23.291], [9.569, 0.985, 17.206], [8.549, 2.648, 19.068], [2.994, 8.915, 21.336], [9.994, 2.416, 22.921], [1.367, 7.202, 16.784], [1.244, 5.081, 21.821], [1.243, 6.52, 23.346], [6.602, 4.25, 17.256], [0.631, 6.364, 10.766], [5.563, 7.348, 16.651], [2.164, 9.098, 16.955], [4.077, 8.713, 14.006], [6.136, 1.522, 13.08], [8.505, 7.615, 15.455], [7.614, 2.538, 15.516], [8.006, 5.103, 13.642], [8.216, 8.062, 12.767], [4.687, 8.845, 13.036], [0.717, 2.4, 19.276], [5.766, -0.007, 10.319], [6.576, 0.63, 13.676], [6.101, 0.105, 17.577], [0.476, 8.606, 13.498]]}, "run_times": ["melt and quench of 2 cells with the learned potential PET-MAD, 64 runs (159 atoms): 2,135 to 7,452 s each on 4 vCPUs (AMD EPYC, Intel Xeon).", "r²SCAN relaxation, 126 runs (159 atoms): 114 to 886 s each on 16 vCPUs (AMD EPYC, Intel Xeon).", "HSE06 single point, 4 runs (159 atoms): 567 to 666 s each on 16 vCPUs (AMD EPYC, Intel Xeon)."]}